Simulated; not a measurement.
{"formula": "V2MoO8", "space_group": "Cmm2", "property": "effective masses", "method": {"name": "r²SCAN+rVV10 without spin–orbit coupling or phonons, as the bare bands' conductivity masses, averaged over each edge's carriers at 300 K", "program": "The DFT code and BoltzTraP2 26.3.1"}, "notes": ["A carrier's mass is the harmonic mean over directions.", "The distance to the next band is the least at one k-point, among the states within 0.1 eV of the edge.", "Coordinates of k are in the reciprocal axes of the conventional cell.", "The remaining notes are on the crystal's structure and ground state.", "A real form can lie above another if it is made at high pressure or temperature. DFT can also misrank two forms, as r²SCAN puts rutile above anatase, and hcp Co above bcc.", "The gap in r²SCAN+rVV10 is typically 20 to 30% too narrow, by our tests."], "caution": "Some of these results are doubtful; see the notes after them.", "values": {"electron_mass_mₑ": 1.3, "electron_masses_by_direction_mₑ": {"along a": 0.54, "along b": 3.1, "along c": 5.2}, "electron_density_of_states_mass_mₑ": 1.7, "effective_density_of_conduction_states_at_300_K_per_cm3": 5.6e+19, "conduction_bottom_at": "Γ", "distance_to_the_next_conduction_band_eV": 1.16, "hole_mass_mₑ": 2.1, "hole_masses_by_direction_mₑ": {"along c": 1.0, "along a": 2.4, "along b": 47}, "hole_density_of_states_mass_mₑ": 4.7, "effective_density_of_valence_states_at_300_K_per_cm3": 2.6e+20, "valence_top_at": "near k = (0.47, 0.03, 0.5)", "distance_to_the_next_valence_band_eV": 0.0}, "structure": {"cell": {"a": 3.64, "b": 19.148, "c": 4.061}, "sites": [["V", "4e", 0, 0.1878, 0], ["Mo", "2a", 0, 0, 0.0236], ["O", "2a", 0, 0, 0.6059], ["O", "2b", 0, 0.5, 0.1215], ["O", "4e", 0, 0.0978, 0.0991], ["O", "4e", 0, 0.1869, 0.6099], ["O", "4e", 0, 0.291, 0.0839]], "relaxed_in": "r²SCAN+rVV10", "starting_structure": "a calculated one from the Materials Project"}, "ground_state": {"method": "r²SCAN+rVV10", "program": "dft", "energy_above_hull_meV_per_atom": 44, "magnetic_order": "none"}, "notes_on_the_results": {"notes": ["The gap of these bands, 1.16 eV, is well under HSE06's with spin–orbit coupling, 2.12, so their edges may be other states than the real ones, or have other shapes.", "The remaining notes are on the crystal's structure and ground state.", "Another structure of this formula, one from the Materials Project in space group Cm, lies 17 meV per atom below the crystal."], "on_the_method": {"known_error": "These bands' gap is far from HSE06's, which our tests don't cover, and a light band's mass can then be off by a factor of two or more."}}, "run_times": {"this_property": ["r²SCAN+rVV10 single point with band energies, 2 runs (11 atoms, 80 k-points): 8 s (bands at 1 k-point) and 22 s (bands at 81 k-points) on 4 vCPUs (AMD EPYC).", "r²SCAN+rVV10 single point with band energies, 4 runs (11 atoms, 80 k-points): from 18 s to 21 s (both of those: bands at 320 k-points) on 16 vCPUs (AMD EPYC), summing to 80 s.", "BoltzTraP2, band interpolation and Boltzmann transport (11 atoms, 4 bands, 567 irreducible k-points): 7 s on 4 vCPUs (AMD EPYC).", "Together these used 24 vCPU-minutes."]}}